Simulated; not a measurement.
{"formula": "NiPdCu", "space_group": "I4mm", "property": "Bader charges", "method": {"name": "r²SCAN, with Bader's analysis of the density", "program": "our DFT code", "known_error": "In our tests on over 100 crystals, our DFT code's and VASP's mean charges of an element differed by 0.01 e in the median, and by about 0.3 e at most, in perchlorates, where our DFT code's match a calculation with all the electrons."}, "notes": ["A Bader charge is not an oxidation state: in a salt it's usually smaller, and in an alloy it also counts how the atoms share the space.", "Our own script averages the atoms' charges, and gives any maximum of the density on a bond between two like atoms of a non-metal or metalloid to those atoms.", "Electrons between the atoms, as in an electride, count as an atom's unless the density has a maximum there.", "The remaining notes are on the crystal's structure and ground state.", "r²SCAN can give a metal moments that are too large, or that the real one lacks, and can choose the wrong order."], "caution": "The crystal's structure or ground state is in some doubt; see the notes after the results.", "structure": {"cell": {"a": 2.685, "c": 10.353}, "sites": [["Ni", "2a", 0, 0, 0], ["Pd", "2a", 0, 0, 0.3292], ["Cu", "2a", 0, 0, 0.6532]], "relaxed_in": "r²SCAN", "starting_structure": "a calculated one from the Alexandria database"}, "values": {"mean_charges_e": {"Ni": 0.15, "Pd": -0.26, "Cu": 0.11}, "mean_basin_volumes_Å3": {"Ni": 11.1, "Pd": 15.0, "Cu": 11.2}}, "ground_state": {"method": "r²SCAN", "program": "our DFT code", "energy_above_hull_meV_per_atom": 110, "magnetic_order": "ferromagnetic", "kind_of_order_is_decided_in_this_method": false}, "notes_on_the_results": {"notes": ["The remaining notes are on the crystal's structure and ground state.", "The magnetic order is undecided, since the lowest states are too close to rank with confidence.", "A distortion to a lower symmetry shifts atoms by up to 0.02 Å, which is averaged out in the structure that is given."]}, "run_times": {"this_property": ["Our DFT code, r²SCAN single point with Bader charges, with its SCF unconverged (12 atoms, 1,600 k-points, spin-polarised): 19 min on 16 vCPUs (AMD EPYC).", "Our DFT code, r²SCAN single point with Bader charges (12 atoms, 1,600 k-points, spin-polarised): 14 min on 32 vCPUs (Intel Xeon).", "Together these used 12 vCPU-hours."]}}